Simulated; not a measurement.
{"formula": "ZrTiSe3", "space_group": "C2/m", "property": "band gap", "method": {"name": "HSE06, without phonons or spin–orbit coupling", "program": "dft", "known_error": "In our tests HSE06 left no gap in two magnets that are measured to have one of about 1 eV or more."}, "notes": ["The calculation keeps the crystal's symmetry, so it could miss a gap that needs orbitals or charges to order, or atoms to pair.", "The remaining notes are on the crystal's structure and ground state.", "Without a U, r²SCAN can turn an insulating sulfide or selenide with moments into a metal, as r²SCAN did GaV₄S₈ in our tests, though most such metals had no gap in HSE06 either.", "r²SCAN can give a metal moments that are too large, or that the real one lacks, and can choose the wrong order."], "structure": {"cell": {"a": 6.501, "b": 11.341, "c": 6.45, "beta": 110}, "sites": [["Zr", "4g", 0, 0.1634, 0], ["Ti", "4h", 0, 0.3326, 0.5], ["Se", "4i", 0.2615, 0, 0.2549], ["Se", "8j", 0.2476, 0.1646, 0.7416]], "relaxed_in": "r²SCAN", "starting_structure": "a calculated one from the Alexandria database"}, "values": {"band_gap_eV": 0.0}, "ground_state": {"method": "r²SCAN", "program": "dft", "energy_above_hull_meV_per_atom": 70, "band_gap_eV": 0.0, "magnetic_order": "antiferromagnetic"}, "run_times": {"this_property": ["HSE06 single point with band energies, 2 runs (10 atoms, 80 k-points, bands at 7 k-points, spin-polarised): 95 s to 4.4 min each on 16 vCPUs.", "PBEsol+U single point, 6 runs (10 atoms, 18 k-points, spin-polarised): 8 to 34 s each on 4 vCPUs (Intel Xeon), summing to 2.0 min.", "PBEsol+U search for the lowest filling of the orbitals (10 atoms, 18 k-points, spin-polarised, light settings): 4.1 min on 4 vCPUs (Intel Xeon).", "Together these used 2.0 vCPU-hours."]}}